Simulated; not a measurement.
{"step": "Ti(CH3)2Cl2* → Ti(CH3)Cl2* + CH3*", "face": "Al₃Ti(110)", "about": "Part of a network of reactions for the thermal atomic layer deposition of Al3Ti on itself. The slab was cut from the crystal at rev-vdW-DF2's lattice (a = 3.833, c = 8.610 Å), and is 8.1 Å thick, with its lowest 57% of atoms held and Al outermost. In rev-vdW-DF2 it had the lowest surface energy of 23 endings of 9 low-index faces that aren't polar, each in its smallest cell, at chemical potentials midway between those of the film's equilibria with its two neighbouring solids. In rev-vdW-DF2's tests of this slab with Cl, CO and an adatom, a finer k-mesh than the energies' moved an energy of adsorption by up to 0.03 eV (1.9%), a wider cell (where the site was the same) by 0.007 eV (0.5%), and more held layers by 0.07 eV (4.5%), where the percentages are of those energies' mean size.", "method": "Plane-wave PAW DFT in our DFT code. rev-vdW-DF2 made the structures and vibrations, from starts that learned potentials proposed, and r²SCAN+rVV10, optB88-vdW and RPBE are single points on those structures. optB88-vdW is close kin to rev-vdW-DF2, so their agreement shows little, and RPBE has no dispersion, so it binds large fragments too weakly. A star marks what is adsorbed. Each fragment is alone in its cell on a clean face, where a film that grows is crowded and rough. Energies are electronic, with no zero-point energy unless they say so. The slab is Al66Ti18, with its lowest 48 atoms held, in a cell of 1.40 nm² by 25 Å, with a dipole correction. Its k-mesh is 2×2 shifted for structures and 3×3 shifted for energies, which are extrapolated from a Gaussian smearing of 0.2 eV. Each energy had a search for lower electronic states. rev-vdW-DF2's also tested for a magnet, and the other methods have spin only where it found one. Wavenumbers are with the slab held still, so by the reduced mass the stretch of a bond to one of its atoms is too low, by up to about half where that atom is much the lighter. Reactants and products are each at their lowest found, and apart, from runs that aren't among those timed here. Atoms count as bonded within 1.22 times the sum of their covalent radii plus 0.1 Å, and hollows of different stacking aren't told apart.", "search": "The learned potential PET-MAD began 18 scans and 40 guesses with the bonds half made, and refined the lowest, which it also tried at 24 other places. Another learned potential climbed from 32 copies of the lowest tops. DFT tried 3 of the lowest paths, and a lower one may exist. Moves between sites and conformers are taken to be faster than the step. One calculator jumped between all these structures, which is the likely cause of any warning on its trajectory's energy.", "known_errors": ["Against 15 barriers of small molecules on Ru, Rh, Ir and NiAl, derived from measurements (three are those of functionals that match molecular beams, one of them RPBE), the mean absolute error was 0.41 eV (46% of the mean size) in rev-vdW-DF2, 0.50 (55%) in r²SCAN+rVV10, 0.35 (39%) in optB88-vdW and 0.16 (18%) in RPBE. On average rev-vdW-DF2 put the 7 from the gas 0.56 eV (77%) too low, the 5 splittings on the surface 0.29 eV (31%) too low and the 3 recombinations 0.28 eV (22%) too high. In rev-vdW-DF2, 29 differences between them of over 0.2 eV (0.87 on average) were 58% off, and 86% had the right sign. So rev-vdW-DF2 missed our pass mark (0.2 eV and 25%, with differences under 50% off and 85% right in sign). RPBE met it. Trends between faces are barely tested. No measured case had a halogen, a precursor or a large ligand, or was on Mo or a silicide.", "In all 26 whole reactions that were checked against tabulated enthalpies (of metal halides, carbonyls and RuO₄), all four methods put the way from the gaseous precursor to the film too far uphill, by a mean 1.6 to 1.9 eV a molecule (47% to 57% of the mean size). Their spread doesn't show this error, and how it's shared among the steps is unknown.", "A random 162 steps were searched again on PET-MAD alone, about three times as hard and from another seed. In rev-vdW-DF2 its top was over 0.1 eV lower (about 14% of a typical barrier) in 24, and that much higher in 11. Only 10 of the lower ones were converged saddles that lead to the products, and those were at most 0.5 eV lower.", "As a test of the program alone, VASP made r²SCAN+rVV10 single points on the same structures for 1099 steps of smaller fragments without spin. Its barriers differed from our DFT code's by a mean 0.004 eV (0.6% of their mean size), and by at most 0.03."], "outcome": "The top is a saddle that was converged on DFT's forces, with a negative curvature along its mode. DFT relaxations from its two sides gave the structures before and after it. Those could stop at 0.05 eV/Å, so either may be a shelf and no true minimum.", "top_above_the_reactants_eV": {"rev-vdW-DF2": 0.57, "r²SCAN+rVV10": 0.58, "optB88-vdW": 0.58, "RPBE": 0.46, "range": "0.12 eV, 22% of their mean size (0.01 eV without RPBE)"}, "reaction_energy_eV": {"rev-vdW-DF2": 0.32, "r²SCAN+rVV10": 0.27, "optB88-vdW": 0.29, "RPBE": 0.08, "range": "0.24 eV, 100% of their mean size (0.05 eV without RPBE)", "signs": "agree"}, "rates": {"about": "By transition-state theory, at kT/h over the highest in free energy of the top and the two sides, with no tunnelling, diffusion or count of equivalent paths. Where two fragments meet, a constant is per site, and is to be multiplied by both coverages. The adsorbate's atoms vibrate harmonically on a rigid slab, with imaginary modes and those under 50 cm⁻¹ raised to that, which understates the entropy of what is loosely bound.", "°C": [200, 300, 400], "forward": {"rev-vdW-DF2_zero_point_change_to_the_top_eV": -0.05, "rev-vdW-DF2_prefactor_over_the_top_at_300_°C_per_s": "5.2e+13", "log10_rate_constant_per_s": {"rev-vdW-DF2": [8.1, 9.2, 9.9], "r²SCAN+rVV10": [8.0, 9.1, 9.8], "optB88-vdW": [8.0, 9.1, 9.8], "RPBE": [9.3, 10.2, 10.8], "range": [1.3, 1.1, 1.0], "range_without_RPBE": [0.1, 0.1, 0.1]}}, "backward": {"rev-vdW-DF2_zero_point_change_to_the_top_eV": -0.03, "rev-vdW-DF2_prefactor_over_the_top_at_300_°C_per_s": "1.4e+12", "log10_rate_constant_per_s": {"rev-vdW-DF2": [9.7, 10.2, 10.5], "r²SCAN+rVV10": [9.1, 9.7, 10.0], "optB88-vdW": [9.2, 9.8, 10.1], "RPBE": [8.3, 9.0, 9.5], "range": [1.4, 1.2, 1.0], "range_without_RPBE": [0.6, 0.5, 0.5]}}}, "in_rev-vdW-DF2": {"apart": {"Ti(CH3)2Cl2*": "Ti to 4 Al and 1 Ti; C to 1 Al (×2); Cl to 1 Al (×2)", "Ti(CH3)Cl2*": "Ti to 4 Al and 1 Ti; C to 1 Al; Cl to 1 Al (×2)", "CH3*": "C to 1 Al"}, "along_the_path": {"before": {"eV_against_the_top_on_the_structures_mesh": -0.58, "parting_Ti1–C2_Å": 2.4, "bonded": "Ti to 4 Al and 1 Ti; C to 1 Al (×2); Cl to 1 Al (×2)"}, "top": {"eV_against_the_top_on_the_structures_mesh": 0.0, "parting_Ti1–C2_Å": 3.73, "bonded": "Ti to 4 Al and 1 Ti; C to 2 Al; C to 1 Al; Cl to 1 Al (×2)"}, "after": {"eV_against_the_top_on_the_structures_mesh": -0.01, "parting_Ti1–C2_Å": 3.95, "bonded": "Ti to 4 Al and 1 Ti; C to 2 Al; C to 1 Al; Cl to 1 Al (×2)"}}, "at_the_top": {"bonds_to_the_slab_Å": {"Ti1–Ti(s)": [2.67], "Ti1–Al(s)": [2.69, 2.9, 2.97, 3.13], "C2–Al(s)": [2.12, 2.39], "C6–Al(s)": [2.18], "Cl10–Al(s)": [2.47], "Cl11–Al(s)": [2.56]}, "own_bonds_Å": {"Ti1–C6": 2.25, "Ti1–Cl10": 2.39, "Ti1–Cl11": 2.35}, "bader_charge_e": -1.8, "bader_charges_e": {"Ti1": 1.14, "C2": -0.84, "C6": -0.72, "Cl10": -0.76, "Cl11": -0.72}, "work_function_eV": {"clean": 4.3, "with_it": 4.14}, "d_band_centre_of_the_bonded_atoms_when_clean_eV": 1.23, "largest_move_of_a_slab_atom_Å": 0.12, "wavenumbers_cm-1": "46 56 66 84 109 121 129 143 148 164 168 222 273 303 339 366 399 510 552 599 626 1190 1195 1352 1357 1380 1383 2820 2827 2922 2944 2991 3017", "structure_Å": "Ti1 0.00 0.00 1.42; C2 -2.75 -2.49 1.82; H3 -2.10 -3.27 2.25; H4 -3.76 -2.91 2.00; H5 -2.68 -1.57 2.43; C6 1.44 1.53 2.22; H7 1.61 2.62 2.37; H8 2.41 1.02 2.39; H9 0.76 1.26 3.05; Cl10 0.99 -1.89 2.49; Cl11 -1.86 1.05 2.38; Ti(s) -0.18 -0.18 -1.23; Al(s) -1.60 -2.31 0.04; Al(s) 1.21 2.01 0.10; Al(s) 1.19 -2.37 0.08; Al(s) -1.58 1.98 0.01; Al(s) -4.26 -2.33 -0.03"}}, "doubts": ["Some of these results are doubtful; see the notes after them."], "notes_on_the_results": {"doubts": ["Ti(CH3)Cl2* has a moment in r²SCAN+rVV10 that differs from rev-vdW-DF2's by over 2 μB, so that energy may include the slab's own magnetism.", "On a rigid slab the saddle has no imaginary mode, so its lowest one is left out of the rates."]}, "run_times": ["a search for a fragment's poses with the learned potential PET-MAD (95 atoms): 557 s on 16 vCPUs (AMD EPYC).", "a search for a step's saddles with the learned potential PET-MAD (95 atoms): 1,390 s on 16 vCPUs (AMD EPYC).", "rev-vdW-DF2 search for a saddle and its ends in our DFT code, with the learned potential PET-MAD choosing the steps (95 atoms): 732 s on 16 vCPUs (AMD EPYC).", "rev-vdW-DF2 relaxation of a slab in our DFT code (84 atoms): 22 s on 16 vCPUs (AMD EPYC).", "rev-vdW-DF2 single point on a slab in our DFT code, with a search for lower electronic states, 3 runs (84 to 95 atoms): 16 to 710 s each on 16 vCPUs (AMD EPYC, Intel Xeon).", "r²SCAN+rVV10 single point on a slab in our DFT code, with a search for lower electronic states, 2 runs (84 to 95 atoms): 87 to 101 s each on 16 vCPUs (AMD EPYC).", "optB88-vdW single point on a slab in our DFT code, with a search for lower electronic states, 2 runs (84 to 95 atoms): 23 to 34 s each on 16 vCPUs (AMD EPYC).", "RPBE single point on a slab in our DFT code, with a search for lower electronic states, 2 runs (84 to 95 atoms): 21 to 63 s each on 16 vCPUs (AMD EPYC).", "searches for saddles and their ends with a learned potential, and not DFT (95 atoms): 20 s on one shared H100.", "rev-vdW-DF2 force constants of an adsorbate by finite differences in our DFT code, 2 runs (95 atoms): 352 to 737 s each on 16 vCPUs (AMD EPYC, Intel Xeon)."]}